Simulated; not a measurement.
{"formula": "Zn7Ga4Al", "space_group": "P-3m1", "property": "orbital make-up of the electronic states", "method": {"name": "r²SCAN, with Löwdin's projections of the states", "program": "our DFT code", "known_error": "In our tests on 61 crystals, our DFT code and VASP agreed within 0.05 eV on a centre and 1 point on a share nine times in ten, but another choice of orbitals often changes a share by 10 to 60% of itself, and typically moves a centre by 0.1 eV, or by 0.3 for an early metal's d and 0.7 for a metal's p."}, "notes": ["Our DFT code projects the states on free atoms' orbitals, made orthogonal by Löwdin's method, and our own script averages over energy, so counts and shares are approximate.", "A shell's centre is the mean energy of the middle 80% of its filled states, over all its element's atoms, and its marks are the means around their 10% and 90% points. Its count includes its share of the bonds, so a formally empty shell has one too.", "In our tests against measurement (in arXiv:1505.05245 and arXiv:2007.11150), r²SCAN put the d states of Zn and Cd 1.6 to 3.2 eV too high.", "Energies are from the Fermi level, and states are counted down to −17 eV. A shell may have gaps between its marks, so its centre is a mean and needn't be a level. Weight in a distant band can pull a mark far out, and the centre too.", "Densities of states are of both spins, and are converged to about 5%, except beside narrow peaks and in dips. Those at the Fermi level are averaged over about 0.1 eV, so beside a steep edge they take in its tail."], "caution": "Some of these results are doubtful; see the notes after them.", "values": {"filled_shells": {"Zn 3d": {"electrons_per_atom": 10.0, "centre_eV": -7.93, "lower_mark_eV": -8.4, "upper_mark_eV": -7.4}, "Ga 4s": {"electrons_per_atom": 1.4, "centre_eV": -6.07, "lower_mark_eV": -10.7, "upper_mark_eV": -1.3}, "Ga 4p": {"electrons_per_atom": 2.6, "centre_eV": -4.49, "lower_mark_eV": -9.3, "upper_mark_eV": -0.9}, "Al 3p": {"electrons_per_atom": 2.7, "centre_eV": -4.52, "lower_mark_eV": -8.9, "upper_mark_eV": -1.0}}, "states_at_the_fermi_level_per_eV_per_atom": 0.27, "mean_states_per_eV_per_atom_in_ranges_from_the_fermi_level": {"−1.5 to 0 eV": 0.29, "−0.3 to 0 eV": 0.28, "0 to 0.3 eV": 0.28, "0 to 1.5 eV": 0.31}, "shares_at_the_fermi_level_percent": {"Ga 4p": 32, "Ga 4s": 12, "Al 3p": 8, "Zn 3d": 2, "the rest": 47}, "states_at_the_fermi_level_per_eV_per_atom_of_its_element": {"Zn 3d": 0.009, "Ga 4s": 0.098, "Ga 4p": 0.26, "Al 3p": 0.25}}, "structure": {"cell": {"a": 2.885, "c": 25.829}, "sites": [["Zn", "1a", 0, 0, 0], ["Zn", "2c", 0, 0, 0.2479], ["Zn", "2d", "1/3", "2/3", 0.1684], ["Zn", "2d", "1/3", "2/3", 0.4167], ["Ga", "2d", "1/3", "2/3", 0.6678], ["Ga", "2d", "1/3", "2/3", 0.9158], ["Al", "1b", 0, 0, 0.5]], "relaxed_in": "r²SCAN", "starting_structure": "a calculated one from the Alexandria database"}, "ground_state": {"method": "r²SCAN", "program": "our DFT code", "energy_above_hull_meV_per_atom": 71, "magnetic_order": "none"}, "notes_on_the_results": {"notes": ["Within 1.5 eV of the Fermi level the density of states, per eV and atom and averaged over about 0.1 eV, is highest (0.34) at +1.30 eV. Within 1.5 eV of the Fermi level it is lowest (0.26) at −0.50 eV.", "The rest of the states lies in shells that aren't named, such as most elements' outer s, or in no orbital, as between the atoms. At the Fermi level it is so large that the named shells are a poor description. Most metals' empty p shells aren't projected on, so their neighbours' counts and shares take in part of that weight."]}, "run_times": {"this_property": ["Our DFT code, r²SCAN single point with density of states (12 atoms, 588 k-points, 2,028-point k-mesh for the density of states): 22 s on 16 vCPUs (AMD EPYC)."]}}